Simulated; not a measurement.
{"formula": "NiSeO4", "space_group": "Pmn2_1", "property": "refractive index and optical absorption", "method": {"name": "r²SCAN+U by independent particles, moved to HSE06's gap, without excitons, local fields, phonons or spin–orbit coupling", "program": "dft", "known_error": "We have no test on magnets, and in our tests on 54 other crystals with direct gaps over 1.2 eV, it missed the refractive index measured below the gap by 3% on average."}, "notes": ["In a magnet one shift for all transitions is crude, and those within an ion's own shell, which colour many such crystals, are missing.", "The onsets share the error of HSE06's gap. In our tests on 44 magnetic insulators of 3d metals, HSE06 missed the measured gap, mostly an edge of absorption, by 0.7 eV on average, and was usually too wide.", "The remaining notes are on the crystal's structure and ground state.", "In our tests on oxides of divalent Mn or Ni, the gap in r²SCAN with a U was mostly too narrow, by up to 1.8 eV.", "r²SCAN+U can choose the wrong magnetic order, or give one to a crystal that really has none."], "values": {"refractive_index_at_long_wavelengths": 1.88, "electronic_permittivity": 3.54, "refractive_index_at_589_nm": 1.91, "refractive_index_at_589_nm_by_polarisation": {"along a": 1.85, "along b": 1.94, "along c": 1.95}, "birefringence_at_long_wavelengths": 0.093, "birefringence_at_589_nm": 0.099, "abbe_number": 40, "onset_of_direct_absorption_at_1_per_μm_eV": 5.21, "onset_above_band_gap_eV": 0.52, "onset_of_direct_absorption_at_10_per_μm_eV": 5.51, "direct_absorption_at_589_nm_per_μm": 0, "efficiency_of_an_ideal_solar_cell_0.5_μm_thick_by_direct_absorption_percent": 0.0}, "structure": {"cell": {"a": 5.84, "b": 4.914, "c": 4.773}, "sites": [["Ni", "2a", 0, 0.0447, 0], ["Se", "2a", 0, 0.6516, 0.4249], ["O", "2a", 0, 0.3392, 0.319], ["O", "2a", 0, 0.685, 0.7644], ["O", "4b", 0.2183, 0.8251, 0.2802]], "relaxed_in": "r²SCAN+U (U = 2.4 eV on Ni)", "starting_structure": "a calculated one from the Alexandria database"}, "ground_state": {"method": "r²SCAN+U", "program": "dft", "energy_above_hull_meV_per_atom": 56, "magnetic_order": "antiferromagnetic"}, "notes_on_the_results": {"notes": ["Every transition is moved up by 1.25 eV, which makes the least direct gap 4.80 eV, as in HSE06. The band gap in HSE06 is 4.69 eV, and without phonons nothing is absorbed between the two.", "The transition across r²SCAN+U's least direct gap is forbidden or nearly so: its Kane energy 2|p|²/m is under 0.01 eV. The first transition at that point whose mean Kane energy is 1 eV or more lies 0.46 eV higher.", "Direct absorption that is under 1 per μm, but can still matter in a thick piece, begins at the least direct gap of 4.80 eV.", "Some polarisation reaches 1 per μm at 5.01 eV, and at 5.26 eV all of them do, a spread of 0.25 eV. By axis, it is first reached at 5.01 eV along a, 5.24 eV along b and 5.26 eV along c.", "Up to 12 eV, the mean ε₂, smoothed by 0.1 eV, has peaks of 2.6 at 7.1 eV and 4.0 at 10.2 eV.", "The remaining notes are on the crystal's structure and ground state.", "The crystal lies 56 meV per atom above another structure of this formula, a measured one (COD 1537319) in space group Cmcm."]}, "run_times": {"this_property": ["HSE06 single point with band energies (24 atoms, 16 k-points, bands at 6 k-points, spin-polarised): 54 s on 16 vCPUs (AMD EPYC).", "r²SCAN+U single point with independent-particle optics (24 atoms, 128 k-points, 200 bands, k·p interpolation between the k-points, spin-polarised): 59 s on 16 vCPUs (AMD EPYC).", "r²SCAN+U single point with independent-particle optics (24 atoms, 128 k-points, 1 k-point for the optics, 59 empty bands, spin-polarised): 31 s on 16 vCPUs (AMD EPYC).", "Together these used 38 vCPU-minutes."]}}